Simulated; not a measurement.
{"formula": "LiMnInCl6", "space_group": "P4_2nm", "property": "altermagnetism and spin splitting", "method": {"name": "r²SCAN+U (U = 1.7 eV on Mn)", "program": "dft", "known_error": "Its classing of a given order agreed with a second analysis for all 137 antiferromagnets in our tests, so it is as sure as the calculated order and structure."}, "notes": ["These values belong to the calculated collinear order, which may well not be the real one, and another order would have others.", "In the calculated order, spins are opposed in half of the Mn–Mn pairs at 6.05 Å and in half at 7.08 Å. The real crystal's pattern can be another.", "The remaining notes are on the crystal's structure and ground state.", "In our tests on five chlorides and bromides, the gap in r²SCAN with a U was up to 1.5 eV too narrow.", "r²SCAN+U can choose the wrong magnetic order, or give one to a crystal that really has none."], "structure": {"cell": {"a": 6.051, "c": 11.29}, "sites": [["Li", "2a", 0, 0, 0], ["Mn", "2a", 0, 0, 0.3312], ["In", "2a", 0, 0, 0.6675], ["Cl", "4c", 0.1951, 0.1951, 0.5001], ["Cl", "4c", 0.1995, 0.1995, 0.1664], ["Cl", "4c", 0.1974, 0.1974, 0.8328]], "relaxed_in": "r²SCAN+U (U = 1.7 eV on Mn)", "starting_structure": "a calculated one from the Alexandria database"}, "values": {"is_altermagnet": false, "largest_spin_moment_within_a_sphere_μB": 4.49, "best_other_order_less_best_altermagnet_meV_per_magnetic_atom": -1.0}, "ground_state": {"method": "r²SCAN+U", "program": "dft", "energy_above_hull_meV_per_atom": 22, "magnetic_order": "antiferromagnetic"}, "notes_on_the_results": {"notes": ["It isn't an altermagnet, since a translation takes one spin's atoms to the other's, which makes the two spins' bands the same at every k-point. Of the orders that were searched, the best altermagnet lies 1 meV per Mn higher. That compares the best order of each sort on the structure and k-points of the search's rougher runs, and so leaves out what each gains by relaxing."]}}